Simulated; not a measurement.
{"material": "amorphous SiO₂/largely crystalline HfO₂ with an oxide layer of 75% La and 25% Lu", "family": "dipole layers between amorphous silica and largely crystalline hafnia", "design": {"dopant": "Lu", "codopant": "La", "share": 75}, "added_cations_1e14_per_cm2": {"La": 5.44, "Lu": 1.81}, "method": "Learned potentials made this structure. NEP89 quenched the two films, and PET-MAD relaxed them, and then, with every mass set to 25 u, melted the middle of the stack at 5000 K, held it at 3200 K for 4.5 ps, cooled it to 1400 K in 9 ps and then to 100 K, and relaxed it. r²SCAN at 500 eV (PAW, Γ point, dipole correction) then relaxed it for up to 12 steps, towards 0.12 eV/Å. Atoms tagged 0 stayed where the potentials put them, and those tagged 2 moved as one body. The undoped stacks' and crystalline oxides' values were calculated beforehand in the DFT code, with the same PAW files. A threshold shift is the vacuum step of a blank, which is the same stack with a layer of HfO₂, less this stack's.", "check_against_measurements": "This method missed its check: for six elements, differences between mean shifts were 0.32 V off, where 0.25 was allowed and predicting no change gives 0.44. That supports a large change's direction, and not its size. The other quantities are unchecked. No measured shift was compared for Lu.", "limits": "There is no silicon channel, gate metal or fixed charge, and the layer was put at the interface by hand. The potentials have no explicit long-range electrostatics. PET-MAD's energies favour large dipoles more than r²SCAN's do, so it probably exaggerates differences between layers. The slab's free faces can set its gap. The melt's height is fixed by an assumed volume for each oxide, which the added thickness mostly repeats.", "note": "This is one small glass. Its step scatters from glass to glass by 0.6 to 1.2 V, depending on the layer, so only the mean of many is a prediction. A state's shares are as the DFT code divides it among the atoms, and another division would give other shares.", "zero_of_the_shifts": "The blank only adds HfO₂ to HfO₂, which should shift nothing, yet its vacuum step lies 0.26 ± 0.05 V from that of the stack with no layer, for an unknown cause. So the zero of these shifts is unsure by about that much, and those from the blank were mostly more negative than the measured ones.", "threshold_shift_of_all_cells_V": {"mean": -0.518, "standard_error": 0.065, "cells": 128, "mean_from_the_stack_with_no_layer": -0.254}, "r2SCAN": {"vacuum_step_hafnia_less_silica_eV": -1.682, "slab_gap_eV": 3.988, "highest_filled_state_shares": {"O": 0.87, "Si": 0.01, "Hf": 0.02, "La": 0.03, "Lu": 0.07}, "lowest_empty_state_shares": {"O": 0.44, "Si": 0.0, "Hf": 0.55, "La": 0.01, "Lu": 0.0}, "threshold_shift_V": 0.655, "largest_force_left_eV_per_angstrom": 0.119, "dopants": {"La": {"effective_coordination_number": 5.3, "oxygen_bond_angstrom": 2.431, "share_of_its_oxygens_on_Si": 0.38, "share_of_its_oxygens_on_Hf": 0.69}, "Lu": {"effective_coordination_number": 6.14, "oxygen_bond_angstrom": 2.26, "share_of_its_oxygens_on_Si": 0.55, "share_of_its_oxygens_on_Hf": 0.55}}, "Si_O_Si_bridges": 42, "oxygens_on_one_Si": 12, "O_O_bonds": 0}, "structure_from_the_learned_potentials": {"cell_angstrom": [10.5, 10.5, 29.0], "elements": "O Si O Si O O O O O O Si O Si O O O O Si O Si O O O Si O O Si O O O O Si Si Si O O Si O Si O O O O O O O Si Si Si O Si O Si Si O Si O O O O Si O Si Si O O O O O O Si O O Hf O O O O O O O Hf O O Hf O O Hf Hf Hf Hf O O O O O Hf O O O O O Hf O Hf Hf Hf O Hf O Hf Hf O O O Hf O Hf Hf O O O O Hf O O O O O O Hf O O Hf O O Hf O O Hf Hf O O O O La O O O Lu O La O La O La O Lu La O La O O O", "tags": "10001100010110110101101110011001111100011100111000100111100001000000010011211212221112221112221121211221212112211211211221221222211222112112221111111111111111111111", "positions_angstrom": [[1.637, 3.457, 9.996], [8.499, 0.38, 6.348], [6.005, 5.307, 7.94], [9.253, 5.872, 6.883], [7.024, 1.191, 9.476], [6.703, 3.699, 10.056], [2.183, 1.842, 8.129], [8.112, 10.235, 7.791], [0.698, 2.908, 6.208], [7.222, 6.81, 9.945], [9.8, 2.844, 7.056], [9.486, 5.502, 10.304], [1.041, 2.092, 9.277], [5.594, 0.103, 7.322], [2.382, 0.907, 12.711], [9.24, 7.85, 13.15], [1.512, 9.627, 7.798], [6.175, 7.859, 10.6], [10.091, 1.973, 8.392], [8.824, 6.852, 9.744], [4.234, 4.126, 9.443], [7.318, 10.379, 5.336], [6.245, 9.202, 9.601], [2.975, 4.306, 10.455], [6.424, 7.688, 12.202], [7.854, 5.862, 6.051], [1.434, 7.113, 6.034], [2.376, 8.162, 14.956], [2.617, 8.41, 9.788], [1.994, 0.681, 5.768], [9.397, 4.352, 7.422], [2.698, 6.954, 13.865], [9.41, 8.912, 11.951], [0.901, 0.729, 12.085], [0.084, 4.463, 12.461], [4.71, 7.139, 10.496], [5.011, 2.874, 6.133], [5.503, 6.865, 5.833], [4.252, 7.87, 5.841], [8.111, 4.948, 12.501], [2.81, 7.706, 12.371], [8.114, 9.956, 12.088], [9.069, 6.907, 8.147], [4.816, 9.271, 5.125], [9.389, 8.19, 10.49], [3.532, 4.005, 11.957], [7.499, 2.338, 10.508], [2.5, 8.381, 8.189], [2.096, 2.129, 6.524], [8.59, 2.023, 6.326], [3.13, 7.278, 10.824], [5.71, 4.23, 5.552], [5.738, 3.947, 8.817], [9.298, 4.418, 11.511], [8.98, 2.951, 10.782], [6.947, 0.49, 12.705], [0.877, 1.047, 10.479], [1.685, 7.072, 7.653], [0.053, 6.23, 5.915], [9.991, 10.393, 6.042], [1.025, 9.971, 6.267], [6.939, 1.942, 11.977], [6.66, 10.376, 8.504], [6.28, 5.552, 6.339], [3.852, 8.416, 7.308], [5.303, 1.534, 5.251], [3.381, 3.003, 6.099], [5.571, 2.79, 7.678], [1.128, 8.597, 5.439], [10.498, 1.684, 13.05], [5.718, 0.02, 5.699], [2.946, 6.941, 5.348], [1.186, 9.981, 20.2], [8.468, 7.574, 16.888], [6.428, 9.155, 22.055], [5.513, 10.31, 12.701], [6.328, 4.423, 14.956], [6.426, 3.908, 22.056], [9.453, 3.861, 15.146], [8.178, 3.582, 23.867], [8.178, 8.833, 23.868], [4.676, 5.022, 22.35], [7.731, 2.064, 16.444], [2.582, 9.512, 17.47], [9.961, 9.13, 19.53], [9.927, 9.156, 22.052], [1.184, 1.14, 23.815], [8.176, 10.271, 22.342], [3.096, 2.335, 16.744], [3.238, 3.023, 19.929], [7.791, 4.058, 16.276], [9.93, 1.182, 21.861], [4.678, 1.14, 23.814], [2.924, 3.909, 22.057], [7.46, 0.637, 14.237], [5.113, 2.484, 19.88], [4.678, 10.27, 22.343], [2.668, 6.527, 17.427], [1.175, 3.58, 23.875], [3.418, 3.808, 15.485], [3.75, 7.92, 19.552], [6.427, 6.432, 21.865], [2.926, 7.686, 23.447], [8.082, 5.101, 20.268], [2.926, 2.433, 23.442], [6.475, 0.266, 16.158], [9.927, 2.436, 23.443], [3.097, 3.963, 18.231], [1.401, 7.992, 16.846], [1.172, 8.833, 23.869], [1.177, 5.02, 22.35], [9.795, 5.78, 19.421], [10.314, 7.091, 16.013], [2.929, 1.186, 21.855], [9.045, 5.269, 17.688], [2.707, 6.22, 19.409], [4.673, 3.58, 23.871], [6.46, 4.063, 19.587], [2.993, 9.896, 19.317], [9.93, 3.905, 22.056], [8.17, 1.143, 23.812], [1.217, 4.903, 20.148], [1.183, 6.392, 23.819], [1.176, 10.272, 22.342], [6.541, 7.227, 17.623], [2.932, 6.436, 21.862], [2.925, 9.16, 22.06], [9.926, 6.432, 21.865], [8.179, 6.392, 23.82], [8.735, 7.543, 19.201], [6.587, 0.926, 19.717], [6.425, 1.182, 21.856], [4.678, 8.83, 23.868], [6.428, 7.684, 23.447], [7.635, 2.52, 19.383], [8.178, 10.107, 20.178], [9.927, 7.688, 23.444], [4.478, 5.02, 20.18], [6.365, 10.322, 18.092], [6.425, 2.435, 23.44], [8.179, 5.022, 22.347], [4.677, 6.389, 23.824], [4.831, 10.247, 20.235], [6.246, 4.398, 17.699], [0.838, 7.313, 19.146], [5.848, 5.067, 12.808], [1.528, 1.815, 15.718], [2.834, 1.436, 18.791], [5.557, 9.23, 15.223], [9.776, 5.898, 14.125], [4.576, 1.171, 16.016], [6.182, 8.031, 19.612], [4.203, 6.36, 14.114], [9.685, 1.462, 15.183], [8.074, 9.316, 15.998], [1.874, 3.436, 13.61], [10.235, 9.226, 17.63], [7.22, 8.426, 14.06], [3.71, 10.136, 14.181], [7.828, 6.64, 15.192], [4.697, 5.625, 16.348], [1.548, 5.855, 14.019], [2.464, 5.861, 10.458], [0.291, 9.717, 12.177]]}, "structure_after_r2SCAN": {"cell_angstrom": [10.5, 10.5, 29.0], "elements": "O Si O Si O O O O O O Si O Si O O O O Si O Si O O O Si O O Si O O O O Si Si Si O O Si O Si O O O O O O O Si Si Si O Si O Si Si O Si O O O O Si O Si Si O O O O O O Si O O Hf O O O O O O O Hf O O Hf O O Hf Hf Hf Hf O O O O O Hf O O O O O Hf O Hf Hf Hf O Hf O Hf Hf O O O Hf O Hf Hf O O O O Hf O O O O O O Hf O O Hf O O Hf O O Hf Hf O O O O La O O O Lu O La O La O La O Lu La O La O O O", "tags": "10001100010110110101101110011001111100011100111000100111100001000000010011211212221112221112221121211221212112211211211221221222211222112112221111111111111111111111", "positions_angstrom": [[1.629, 3.392, 10.017], [8.499, 0.38, 6.348], [6.005, 5.307, 7.94], [9.253, 5.872, 6.883], [6.988, 1.173, 9.48], [6.671, 3.652, 10.085], [2.183, 1.842, 8.129], [8.112, 10.235, 7.791], [0.698, 2.908, 6.208], [7.302, 6.791, 9.987], [9.8, 2.844, 7.056], [9.54, 5.407, 10.185], [1.031, 2.052, 9.257], [5.594, 0.103, 7.322], [2.392, 0.897, 12.565], [9.235, 7.808, 13.071], [1.512, 9.627, 7.798], [6.188, 7.824, 10.542], [10.091, 1.973, 8.392], [8.895, 6.797, 9.73], [4.224, 4.118, 9.402], [7.318, 10.379, 5.336], [6.242, 9.154, 9.54], [2.965, 4.264, 10.41], [6.363, 7.69, 12.148], [7.854, 5.862, 6.051], [1.434, 7.113, 6.034], [2.435, 8.052, 14.815], [2.668, 8.4, 9.781], [1.994, 0.681, 5.768], [9.397, 4.352, 7.422], [2.767, 6.834, 13.752], [9.48, 8.843, 11.853], [0.907, 0.647, 11.983], [0.118, 4.398, 12.343], [4.756, 7.033, 10.378], [5.011, 2.874, 6.133], [5.503, 6.865, 5.833], [4.252, 7.87, 5.841], [8.152, 4.898, 12.382], [2.918, 7.65, 12.296], [8.217, 9.905, 11.714], [9.069, 6.907, 8.147], [4.816, 9.271, 5.125], [9.598, 8.07, 10.437], [3.548, 3.952, 11.892], [7.526, 2.297, 10.495], [2.5, 8.381, 8.189], [2.096, 2.129, 6.524], [8.59, 2.023, 6.326], [3.186, 7.211, 10.742], [5.71, 4.23, 5.552], [5.738, 3.947, 8.817], [9.333, 4.354, 11.401], [9.013, 2.906, 10.665], [7.059, 0.303, 12.5], [0.859, 0.93, 10.384], [1.685, 7.072, 7.653], [0.053, 6.23, 5.915], [9.991, 10.393, 6.042], [1.025, 9.971, 6.267], [7.107, 1.862, 11.997], [6.66, 10.376, 8.504], [6.28, 5.552, 6.339], [3.852, 8.416, 7.308], [5.303, 1.534, 5.251], [3.381, 3.003, 6.099], [5.571, 2.79, 7.678], [1.128, 8.597, 5.439], [10.476, 1.596, 12.913], [5.718, 0.02, 5.699], [2.946, 6.941, 5.348], [1.245, 9.83, 19.986], [8.505, 7.285, 16.774], [6.491, 8.969, 21.82], [5.553, 10.313, 12.4], [6.309, 4.203, 14.691], [6.489, 3.722, 21.821], [9.534, 3.704, 14.97], [8.242, 3.396, 23.632], [8.241, 8.647, 23.633], [4.739, 4.836, 22.115], [7.7, 1.888, 16.102], [2.654, 9.347, 17.308], [10.032, 8.97, 19.306], [9.99, 8.97, 21.816], [1.248, 0.954, 23.58], [8.24, 10.085, 22.107], [3.117, 2.07, 16.533], [3.295, 2.882, 19.676], [7.801, 3.901, 15.966], [9.993, 0.995, 21.626], [4.742, 0.954, 23.579], [2.987, 3.723, 21.822], [7.595, 0.162, 14.036], [5.179, 2.334, 19.674], [4.741, 10.084, 22.108], [2.716, 6.368, 17.249], [1.238, 3.394, 23.64], [3.411, 3.554, 15.28], [3.813, 7.77, 19.36], [6.49, 6.246, 21.63], [2.99, 7.5, 23.211], [8.15, 4.908, 20.048], [2.989, 2.247, 23.207], [6.469, 0.078, 15.945], [9.99, 2.249, 23.208], [3.202, 3.753, 17.954], [1.47, 7.853, 16.658], [1.236, 8.647, 23.634], [1.24, 4.834, 22.114], [9.865, 5.589, 19.222], [10.366, 6.942, 15.87], [2.992, 1.0, 21.619], [9.089, 5.094, 17.508], [2.759, 6.101, 19.224], [4.736, 3.394, 23.635], [6.531, 3.886, 19.323], [3.059, 9.741, 19.134], [9.993, 3.719, 21.821], [8.233, 0.957, 23.577], [1.303, 4.7, 19.922], [1.246, 6.206, 23.583], [1.239, 10.086, 22.106], [6.56, 6.929, 17.49], [2.995, 6.25, 21.627], [2.988, 8.974, 21.825], [9.99, 6.246, 21.63], [8.242, 6.206, 23.585], [8.813, 7.359, 18.986], [6.64, 0.767, 19.483], [6.488, 0.996, 21.621], [4.741, 8.643, 23.633], [6.491, 7.498, 23.212], [7.702, 2.343, 19.106], [8.222, 9.927, 19.944], [9.99, 7.502, 23.209], [4.544, 4.867, 19.933], [6.323, 10.189, 17.877], [6.488, 2.248, 23.205], [8.242, 4.836, 22.112], [4.74, 6.203, 23.589], [4.898, 10.082, 20.028], [6.305, 4.137, 17.432], [0.892, 7.152, 18.987], [5.841, 4.924, 12.599], [1.521, 1.573, 15.564], [2.922, 1.265, 18.585], [5.545, 9.071, 14.987], [9.84, 5.771, 13.982], [4.605, 0.976, 15.754], [6.228, 7.862, 19.4], [4.252, 6.206, 13.998], [9.721, 1.239, 15.038], [8.016, 9.035, 15.99], [1.866, 3.292, 13.493], [10.346, 9.128, 17.439], [7.248, 8.164, 14.034], [3.784, 9.966, 13.823], [7.892, 6.33, 15.08], [4.658, 5.319, 16.185], [1.6, 5.76, 13.885], [2.462, 5.821, 10.396], [0.368, 9.62, 12.17]]}, "run_times": ["melt and quench of 2 cells with the learned potential PET-MAD, 64 runs (164 atoms): 2,238 to 6,788 s each on 4 vCPUs (AMD EPYC, Intel Xeon).", "r²SCAN relaxation, 128 runs (164 atoms): 142 to 1,430 s each on 16 vCPUs (AMD EPYC, Intel Xeon).", "HSE06 single point, 4 runs (164 atoms): 454 to 847 s each on 16 vCPUs (AMD EPYC, Intel Xeon)."]}